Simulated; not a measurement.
{"formula": "C17H14N2O", "space_group": "P-1", "property": "Bader charges", "method": {"name": "r²SCAN+rVV10, with Bader's analysis of the density", "program": "our DFT code", "known_error": "In our tests on over 100 crystals, our DFT code's and VASP's mean charges of an element differed by 0.01 e in the median, and by about 0.3 e at most, in perchlorates, where our DFT code's match a calculation with all the electrons."}, "notes": ["Sites are numbered by element in the order of the structure's list, and are given only where an element's atoms differ by 0.05 e or more.", "A Bader charge is not an oxidation state: in a salt it's usually smaller, and in an alloy it also counts how the atoms share the space.", "Our own script averages the atoms' charges, and gives any maximum of the density on a bond between two like atoms of a non-metal or metalloid to those atoms.", "The remaining notes are on the crystal's structure and ground state.", "In a crystal of molecules, the gap in r²SCAN+rVV10 was typically 35 to 45% narrower than by G₀W₀ in our tests."], "values": {"mean_charges_e": {"C": 0.17, "H": 0.06, "O": -1.16, "N": -1.34}, "charges_of_unlike_sites_e": {"C1": 0.34, "C2": -0.01, "C3": 0.13, "C4": 0.46, "C5": 0.0, "C6": 0.46, "C7": 0.89, "C8": -0.04, "C9": 0.0, "C10": 0.34, "C11": -0.02, "C12": -0.02, "C13": -0.04, "C14": -0.02, "C15": 0.52, "C16": -0.02, "C17": -0.01, "H1": 0.06, "H2": 0.07, "H3": 0.03, "H4": 0.05, "H5": 0.04, "H6": 0.06, "H7": 0.06, "H8": 0.09, "H9": 0.06, "H10": 0.07, "H11": 0.08, "H12": 0.05, "H13": 0.08, "H14": 0.07}, "mean_basin_volumes_Å3": {"C": 10.3, "H": 6.5, "O": 15.2, "N": 17.0}}, "structure": {"cell": {"a": 7.586, "b": 9.4, "c": 9.575, "alpha": 94.69, "beta": 96.58, "gamma": 106.46}, "sites": [["C", "2i", 0.0107, 0.4332, 0.2062], ["C", "2i", 0.0397, 0.5392, 0.323], ["C", "2i", 0.071, 0.3061, 0.0141], ["C", "2i", 0.1022, 0.7717, 0.9548], ["C", "2i", 0.1448, 0.4377, 0.1148], ["C", "2i", 0.1419, 0.2025, 0.4749], ["C", "2i", 0.1574, 0.2592, 0.9053], ["C", "2i", 0.2072, 0.6524, 0.347], ["C", "2i", 0.2354, 0.9092, 0.0334], ["C", "2i", 0.2954, 0.7423, 0.7677], ["C", "2i", 0.3103, 0.5543, 0.1388], ["C", "2i", 0.3424, 0.8848, 0.7243], ["C", "2i", 0.3407, 0.66, 0.2557], ["C", "2i", 0.3999, 0.6464, 0.7384], ["C", "2i", 0.3988, 0.1648, 0.3741], ["C", "2i", 0.4483, 0.3086, 0.3338], ["C", "2i", 0.4955, 0.9309, 0.6556], ["H", "2i", 0.0639, 0.4672, 0.6069], ["H", "2i", 0.0341, 0.1384, 0.53], ["H", "2i", 0.0798, 0.2344, 0.3781], ["H", "2i", 0.1939, 0.9298, 0.1365], ["H", "2i", 0.2255, 0.3024, 0.5449], ["H", "2i", 0.2351, 0.736, 0.4382], ["H", "2i", 0.2429, 1.0075, 0.978], ["H", "2i", 0.2605, 0.96, 0.7436], ["H", "2i", 0.375, 0.8969, 0.0501], ["H", "2i", 0.3633, 0.5355, 0.7718], ["H", "2i", 0.37, 0.3857, 0.3558], ["H", "2i", 0.4152, 0.5615, 0.0694], ["H", "2i", 0.4715, 0.748, 0.2763], ["H", "2i", 0.4649, 0.9585, 0.3772], ["O", "2i", 0.2523, 0.1077, 0.4422], ["N", "2i", 0.1382, 0.6946, 0.8389], ["N", "2i", 0.2322, 0.2189, 0.8176]], "relaxed_in": "r²SCAN+rVV10", "starting_structure": "a measured one from the Crystallography Open Database"}, "ground_state": {"method": "r²SCAN+rVV10", "program": "our DFT code", "energy_above_hull_meV_per_atom": 205, "magnetic_order": "none"}, "notes_on_the_results": {"notes": ["The basins leave out 2% of the cell, where the density is under 0.001 electrons per bohr³."]}, "run_times": {"this_property": ["Our DFT code, r²SCAN+rVV10 single point with Bader charges (68 atoms, 72 k-points): 44 s on 16 vCPUs (AMD EPYC)."]}}